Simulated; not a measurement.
{"formula": "TmSb", "space_group": "Fm-3m", "property": "surface energy and work function", "of": {"face": "(1 1 0)", "termination": "half a plane of TmSb, with TmSb at 2.15 Å beneath it as cut"}, "method": {"name": "r²SCAN+rVV10 on a slab", "program": "our DFT code", "known_error": "In our r²SCAN tests, work functions were 0.2 eV too low on average and up to 0.7 (37 faces of 16 crystals), and five elements' mean surface energies within 21% of measurement; compounds' are untested."}, "notes": ["The surface stress is rough: in our test on one face of a metal, it went from 0.8 to 1.9 N/m with the mesh and the thickness.", "The cut leaves half of one plane on each side, and a face that ends in a whole plane can have very different values.", "The cut breaks 15.3 Tm–Sb (3.04 Å) bonds per nm², for the two new faces together.", "The slab is bare and stoichiometric. A learned potential (PET-OMat) chose its cut and starting positions, from which r²SCAN+rVV10 relaxed it. A reconstruction may have been missed, and no other thickness was tried.", "The values leave out spin–orbit coupling.", "The remaining notes are on the crystal's structure and ground state.", "Tm is calculated as trivalent, with its 4f electrons held in the core, so their moment and levels are left out. Its PAW file is pslibrary's, regenerated with an added f projector that was set by agreement with VASP.", "The ground state's values with spin–orbit coupling are our DFT code's without it, plus the changes that VASP finds in r²SCAN, since our DFT code can't add it with our PAW files that hold 4f electrons in the core."], "structure": {"cell": {"a": 6.083}, "sites": [["Tm", "4a", 0, 0, 0], ["Sb", "4b", 0.5, 0.5, 0.5]], "relaxed_in": "r²SCAN+rVV10", "starting_structure": "a measured one from the Crystallography Open Database", "slab": {"atoms": 28, "thickness_A": 15.1, "surface_cell": {"a": 6.08, "b": 8.6, "gamma": 90.0}}}, "values": {"surface_energy_J_per_m2": 1.15, "work_function_eV": 4.23, "tensile_surface_stress_averaged_over_directions_N_per_m": 0.7, "outer_atoms_move_out_from_slab_middle_A": {"Tm": -0.29, "Sb": 0.09}}, "ground_state": {"method": "r²SCAN+rVV10", "program": "our DFT code", "energy_above_hull_meV_per_atom": 0, "magnetic_order_without_4f_moments": "none"}, "notes_on_the_results": {"notes": ["Another cut of this face gives 1.37 J/m²."]}, "run_times": {"this_property": ["The learned potential PET-OMat, first guess at the structure, which DFT may not use (2 atoms): 10 s on 4 vCPUs (AMD EPYC).", "The learned potential PET-OMat, screening and relaxations of candidate slabs, 3 runs (at most 112 atoms): from 15 s (1 face) to 25 s (8 faces) on 16 vCPUs (Intel Xeon), summing to 59 s.", "Our DFT code, r²SCAN+rVV10 relaxation in a fixed cell, 5 runs (cell with vacuum): from 9 s (10 atoms, 81 k-points, 4 steps) to 50 s (28 atoms, 30 k-points, 4 steps) on 16 vCPUs (AMD EPYC), summing to 2.3 min.", "Our DFT code, r²SCAN+rVV10 single point, 5 runs: from 22 s (10 atoms, 169 k-points, cell with vacuum) to 76 s (4 atoms, 1,976 k-points) on 4 vCPUs (AMD EPYC), summing to 3.9 min.", "Our DFT code, r²SCAN+rVV10 single point, 4 runs (cell with vacuum): from 19 s (14 atoms, 117 k-points) to 80 s (28 atoms, 63 k-points) on 16 vCPUs, summing to 2.6 min.", "Together these used 1.9 vCPU-hours.", "These runs were for 5 cuts of its faces together."]}}